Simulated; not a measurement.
{"formula": "BaCaZnP2", "space_group": "Cmc2_1", "property": "refractive index and optical absorption", "method": {"name": "r²SCAN+rVV10 by independent particles, moved to HSE06's gap, without excitons, local fields, phonons or spin–orbit coupling", "program": "dft", "known_error": "In our tests on 54 crystals with direct gaps over 1.2 eV, it missed the refractive index measured below the gap by 3% on average, while Abbe numbers were about a quarter too high, and absorption near the edge was often only half the measured."}, "caution": "Some of these results are doubtful; see the notes after them.", "structure": {"cell": {"a": 4.092, "b": 16.734, "c": 7.714}, "sites": [["Ba", "4a", 0, 0.0346, 0], ["Ca", "4a", 0, 0.2097, 0.3336], ["Zn", "4a", 0, 0.3695, 0.094], ["P", "4a", 0, 0.174, 0.717], ["P", "4a", 0, 0.4152, 0.8068]], "relaxed_in": "r²SCAN+rVV10", "starting_structure": "a calculated one from the Open Quantum Materials Database"}, "values": {"refractive_index_at_long_wavelengths": 2.89, "electronic_permittivity": 8.36, "refractive_index_at_589_nm": 3.35, "refractive_index_at_589_nm_by_polarisation": {"along a": 3.39, "along b": 3.44, "along c": 3.24}, "birefringence_at_long_wavelengths": 0.221, "birefringence_at_589_nm": 0.198, "abbe_number": null, "onset_of_direct_absorption_at_1_per_μm_eV": 1.39, "onset_above_band_gap_eV": 0.76, "onset_of_direct_absorption_at_10_per_μm_eV": 2.07, "direct_absorption_at_589_nm_per_μm": 10, "efficiency_of_an_ideal_solar_cell_0.5_μm_thick_by_direct_absorption_percent": 10.4}, "ground_state": {"method": "r²SCAN+rVV10", "program": "dft", "energy_above_hull_meV_per_atom": 91, "magnetic_order": "none"}, "notes_on_the_results": {"notes": ["Every transition is moved up by 0.39 eV, which makes the least direct gap 1.32 eV, as in HSE06. The band gap in HSE06 is 0.63 eV, and without phonons nothing is absorbed between the two.", "The transition across r²SCAN+rVV10's least direct gap, at Γ, is weak: its Kane energy 2|p|²/m is 0.04 eV, as a mean over polarisations (0.13 along a, 0.00 along b and 0.00 along c). The first transition at that point whose mean Kane energy is 1 eV or more lies 0.50 eV higher.", "Some polarisation reaches 1 per μm at 1.38 eV, and at 1.80 eV all of them do, a spread of 0.42 eV. By axis, it is first reached at 1.38 eV along a, 1.80 eV along b and 1.38 eV along c.", "Up to 8 eV, the mean ε₂, smoothed by 0.1 eV, has peaks of 8.3 at 3.3 eV and 11 at 4.3 eV.", "Light of 589 nm lies above the direct gap, so the index there is the real part of a complex one, which we haven't tested and which can change fast with the wavelength. The mean index rises by 0.1656 from 656 to 486 nm, for an Abbe number of 14.2, which doesn't count, since the crystal absorbs at or near those wavelengths.", "Sunlight (AM1.5G) offers 61.3 mA/cm² above the band gap of 0.63 eV, of which a film 500 nm thick on a mirror, with no reflection at its front, absorbs 32.8 by direct transitions. With only the radiative loss of a perfect absorber with that gap, a film's efficiency would be 10.4%. With so indirect a gap a real film also absorbs with a phonon's help, as silicon does, and could be far more efficient.", "The onsets share the error of HSE06's gap. In our tests on 27 semiconductors to which it gave under 1 eV, HSE06 missed the measured gap by 0.2 eV on average.", "The remaining notes are on the crystal's structure and ground state.", "The crystal lies 91 meV per atom above another structure of this formula, one from OQMD in space group Cmc2_1 too but with its atoms arranged differently.", "In r²SCAN+rVV10, a gap as narrow as this crystal's is often half the real one, or less."]}, "run_times": {"this_property": ["HSE06 single point with band energies (10 atoms, 80 k-points, bands at 1 k-point): 26 s on 16 vCPUs (AMD EPYC).", "r²SCAN+rVV10 single point with independent-particle optics (10 atoms, 160 k-points, 80-point k-mesh for the optics, 110 bands, k·p interpolation between the k-points): 73 s on 4 vCPUs (AMD EPYC).", "r²SCAN+rVV10 single point with independent-particle optics (10 atoms, 160 k-points, 1 k-point for the optics, 36 empty bands): 50 s on 4 vCPUs (AMD EPYC).", "Together these used 15 vCPU-minutes."]}}